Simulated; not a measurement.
{"material": "A free film of β (C2/m) Ga2O3 with (001) faces, 6 layers of cations thick, in a 2×1 cell, at its crystal's own lattice, with 1 × (3 O replaced by 2 N) on each face of the cell", "series": ["A free film of β (C2/m) Ga2O3 with (001) faces, 6 layers of cations thick, in a 2×1 cell, at its crystal's own lattice, with both faces ended alike. What changes is the ending."], "method": "Plane-wave PAW DFT in VASP 6.6.1, with static nuclei and a 600 eV cutoff, on a neutral periodic film of Ga24O30N4 with 14 Å of vacuum and a dipole correction. It was cut from the crystal's r²SCAN+rVV10 structure (indexed on a cell of 12.246, 3.042 and 5.813 Å at 90.0°, 103.8° and 90.0°), with a face of 6.084 × 6.309 Å at 76.0°. Energies are on a 3×3 k-mesh. Levels are on a 3×4 one with Γ, which can miss a band's edge, and so are HSE06's energies, as differences from r²SCAN+rVV10's. One-shot HSE06 is HSE06's energy and levels on r²SCAN+rVV10's orbitals, without self-consistency. There is no vibrational energy, substrate or electrode. The learned potential PET-MAD, with an electrostatic term of ours, relaxed 1104 arrangements of a face on 2 cuts of the crystal, with the inside held, and then 57 whole films. It also relaxed 8 starts made from the forms that like films take at another thickness or strain, in a smaller cell or in a like compound. With steps from PET-MAD, r²SCAN+rVV10 relaxed 7 structures, and this is the lowest that keeps the phase. The others ended +0.07, +1.03, +1.11, +1.15, +1.15 and +1.16 eV from it. No larger cell was searched, and no other phase unless this film or a like one fell into it. Its cations were cut only as they can be in the face's smallest cell. Every atom was free, with no symmetry. The other functionals' values are single points on that structure and on its crystal's. By our own marks, a film keeps its phase if at most a twentieth of its middle layers' bonds break, as few are new, and as vectors they lie within 0.35 Å of the crystal's on average. A bond that moves by over 1.2 Å counts as broken.", "known_errors": ["We have no measured energy for this sort of ending.", "The crystals' ionisation energies in HSE06, one-shot or self-consistent, against 9 from photoemission on oxides and GaN: 7% off on average (our mark is 10%), and 3 are too large in size; the changes between them are 71% off (mark 50%), and 24 of 27 go the right way. This missed our marks.", "A search with twice the effort, from another seed, found a lower form, by over 0.02 J/m², in 3 of 34 films with an ending or moved ions that keep their phase. The largest gain was 0.09 J/m², or 8% of their mean surface energy.", "The records give the forms so found, but a film with no such start may have missed as much.", "In PBEsol, Quantum ESPRESSO's energies for each area differ from VASP's by 1.1% on average, in 82 of our bare films.", "On average over the 11 of our bare Ga2O3 films that had both, one-shot HSE06 differs from self-consistent HSE06 by 0.3% in the energy for each area, +0.09 eV (+1.2%) in the ionisation energy and +0.02 eV (+0.5%) in the gap."], "thickness_at_the_crystal's_density_nm": 1.69, "r²SCAN+rVV10_phase": "Of the 56 bonds that its middle has as cut, it has broken 0, and it has made 0 new. As vectors they lie 0.07 Å from the crystal's. The coordination there is 4.9. So it keeps its phase.", "energies": {"about": "The film's energy over that of its crystal and the gases, for the area of its two faces, so it's their mean. The cell takes up 4 NH3 and gives off 6 H2O, as free molecules at 0 K.", "surface_energy_J_per_m2": {"r²SCAN+rVV10": 3.045, "r²SCAN": 2.801, "PBEsol": 2.407, "LDA": 2.764, "one-shot HSE06": 2.468, "spread_as_percent_of_the_main_value": 21}, "the_compound's_usual_phase": "β (C2/m)", "the_film's_energy_over_that_phase's_crystal_and_the_gases_meV_per_cation": {"r²SCAN+rVV10": 590.1, "r²SCAN": 542.7, "PBEsol": 466.4, "LDA": 535.6, "one-shot HSE06": 478.3}, "coverage": "2.68 × (3 O replaced by 2 N) per nm²", "energy_of_the_change_from_the_bare_film_eV": {"for": "each (3 O replaced by 2 N)", "r²SCAN+rVV10": 3.376, "r²SCAN": 3.351, "PBEsol": 2.733, "LDA": 3.061, "one-shot HSE06": 3.023, "methods_agree_on_the_sign": "yes"}}, "r²SCAN+rVV10_stress": {"about": "The film's stress beyond its crystal's, as the mean of its two faces. It's positive where a face would shrink, and x is along the cell's first axis.", "surface_stress_N_per_m": {"xx": 0.39, "yy": -2.84, "xy": 0.7}}, "levels_eV": {"the_top's_vacuum_over_the_bottom's": {"r²SCAN+rVV10": 0.0, "r²SCAN": 0.0, "PBEsol": 0.0, "LDA": 0.0}, "about_the_edges": "Against the vacuum beside each face. The film's own edges are its last filled and first empty levels, wherever in the film they lie. The crystal's edges are those of the bulk, placed by the mean potential at the middle layers' cations, so they leave out surface states and confinement.", "the_film's_own_edges": {"r²SCAN+rVV10": {"top": {"ionisation_energy": 7.34, "electron_affinity": 4.89}, "bottom": {"ionisation_energy": 7.34, "electron_affinity": 4.89}, "gap": 2.45}, "one-shot HSE06": {"top": {"ionisation_energy": 8.06, "electron_affinity": 4.58}, "bottom": {"ionisation_energy": 8.06, "electron_affinity": 4.58}, "gap": 3.48}}, "the_crystal's_edges": {"r²SCAN+rVV10": {"top": {"ionisation_energy": 7.69, "electron_affinity": 4.75}, "bottom": {"ionisation_energy": 7.69, "electron_affinity": 4.75}, "gap": 2.94}, "one-shot HSE06": {"top": {"ionisation_energy": 8.54, "electron_affinity": 4.42}, "bottom": {"ionisation_energy": 8.54, "electron_affinity": 4.42}, "gap": 4.12}}, "change_in_the_crystal's_ionisation_energy_from_the_bare_film_as_the_faces'_mean": {"r²SCAN+rVV10": -0.78, "one-shot HSE06": -0.78, "methods_agree_on_the_sign": "yes"}}, "r²SCAN+rVV10_structure": {"about": "Coordinations are Hoppe's effective ones, with their weighted bond lengths. An anion's charge is Bader's, with its hydrogens'. A face's anions are those down to 1.2 Å under its outer layer of cations.", "space_group_within_0.05_A": "P-1", "its_cut_leaves_two_like_faces": true, "the_crystal": {"coordination": 4.9, "bond_A": 1.931, "bader_charge_e": 1.95, "anions": ["8 O on 3 cations at 1.89 Å, -1.30 e", "4 O on 4 cations at 2.01 Å, -1.31 e"]}, "layers_of_cations_from_the_top": {"coordination": [3.8, 4.8, 4.9, 4.9, 4.8, 3.8], "bond_A": [1.895, 1.932, 1.929, 1.929, 1.932, 1.895], "bader_charge_e": [1.8, 1.9, 1.95, 1.95, 1.9, 1.8]}, "spacings_between_them_A": [2.634, 2.689, 2.923, 2.689, 2.634], "their_changes_from_the_crystal's_percent": [-10.1, -1.0, -0.3, -1.0, -10.1], "each_face's_anions_and_any_foreign_ones_inside": {"top": ["1 N on 4 cations at 1.89 Å, -1.61 e", "1 O on 2 cations at 1.80 Å, -1.26 e", "3 O on 3 cations at 1.93 Å, -1.27 e"], "bottom": ["1 N on 4 cations at 1.89 Å, -1.61 e", "1 O on 2 cations at 1.80 Å, -1.26 e", "3 O on 3 cations at 1.93 Å, -1.27 e"], "inside": ["2 N on 4 cations at 1.96 Å, -1.59 e"]}, "cell_A": [[6.084, 0.0, 0.0], [1.521, 6.123, 0.0], [0.0, 0.0, 29.4]], "fractional_positions": {"O": "0.3065 0.7556 0.7613; 0.8142 0.0415 0.7604; 0.8523 0.5877 0.7540; 0.1967 0.2542 0.7117; 0.0286 0.8703 0.6760; 0.8800 0.5225 0.6402; 0.3568 0.5321 0.6364; 0.2183 0.1364 0.6089; 0.7149 0.1370 0.6064; 0.5513 0.8027 0.5850; 0.0455 0.8094 0.5843; 0.8947 0.4189 0.5496; 0.3962 0.4175 0.5480; 0.2378 0.0498 0.5198; 0.7374 0.0468 0.5197; 0.5838 0.6672 0.4802; 0.0833 0.6640 0.4802; 0.9250 0.2965 0.4520; 0.4265 0.2950 0.4503; 0.2758 0.9044 0.4157; 0.7700 0.9112 0.4150; 0.6064 0.5768 0.3936; 0.1031 0.5774 0.3910; 0.9647 0.1815 0.3636; 0.4415 0.1913 0.3598; 0.2928 0.8431 0.3240; 0.1246 0.4593 0.2882; 0.4688 0.1257 0.2460; 0.5071 0.6720 0.2395; 0.0148 0.9573 0.2387", "Ga": "0.0232 0.7902 0.7394; 0.9118 0.2858 0.7383; 0.5514 0.6494 0.7261; 0.5231 0.1084 0.7192; 0.1645 0.3619 0.6512; 0.6536 0.3794 0.6426; 0.2894 0.8449 0.6367; 0.7941 0.8359 0.6341; 0.4739 0.1029 0.5589; 0.9737 0.1044 0.5585; 0.1037 0.5856 0.5411; 0.6034 0.5861 0.5401; 0.7178 0.1278 0.4598; 0.2174 0.1283 0.4588; 0.3475 0.6094 0.4414; 0.8473 0.6111 0.4410; 0.5272 0.8780 0.3659; 0.0319 0.8687 0.3633; 0.6679 0.3345 0.3574; 0.1569 0.3519 0.3488; 0.7983 0.6051 0.2807; 0.7698 0.0638 0.2739; 0.4095 0.4276 0.2616; 0.2980 0.9231 0.2606", "N": "0.6324 0.3524 0.7055; 0.5417 0.8699 0.6793; 0.7796 0.8435 0.3207; 0.6890 0.3610 0.2944"}}, "notes_on_the_results": {"doubts": ["It lies on another cut of the crystal than the one that breaks the fewest bonds, on which it ended higher or left its phase. Like films may lie on either cut, and a difference between them can be mainly due to that."]}, "run_times": ["a crystal's r²SCAN+rVV10 relaxation in VASP, with steps from PET-MAD (10 atoms): 616 s on 16 vCPUs (AMD EPYC).", "a search of the faces with the learned potential PET-MAD, 7 runs (30 to 58 atoms): 89 to 1,036 s each on 16 vCPUs (AMD EPYC, Intel Xeon).", "a film's r²SCAN+rVV10 relaxation in VASP, with steps from PET-MAD, 4 runs (30 atoms): 316 to 774 s each on 16 vCPUs (AMD EPYC, Intel Xeon).", "a film's r²SCAN+rVV10 relaxation in VASP, with steps from PET-MAD, 7 runs (58 atoms): 409 to 2,082 s each on 32 vCPUs (AMD EPYC, Intel Xeon).", "relaxations with the learned potential PET-MAD, 8 runs (30 to 58 atoms): 16 to 31 s each on 8 vCPUs (AMD EPYC, Intel Xeon).", "a film's single points in VASP, in r²SCAN+rVV10, r²SCAN, PBEsol and the LDA, with Bader's charges by critic2 (58 atoms): 915 s on 32 vCPUs (AMD EPYC).", "a film's one-shot HSE06 single point in VASP, after one in r²SCAN+rVV10 (58 atoms): 2,125 s on 32 vCPUs (Intel Xeon).", "a crystal's single points in VASP, in r²SCAN+rVV10, r²SCAN, PBEsol and the LDA, with Bader's charges by critic2, 2 runs (10 to 20 atoms): 281 to 655 s each on 16 vCPUs (AMD EPYC, Intel Xeon).", "a crystal's one-shot HSE06 single point in VASP, after one in r²SCAN+rVV10, 3 runs (10 to 20 atoms): 401 to 800 s each on 16 vCPUs (AMD EPYC).", "a film's single points in VASP, in r²SCAN+rVV10, r²SCAN, PBEsol and the LDA, with Bader's charges by critic2 (30 atoms): 1,220 s on 16 vCPUs (Intel Xeon).", "a film's one-shot HSE06 single point in VASP, after one in r²SCAN+rVV10 (30 atoms): 635 s on 16 vCPUs (AMD EPYC).", "a crystal's single points in VASP, in r²SCAN+rVV10, r²SCAN, PBEsol and the LDA, with Bader's charges by critic2 (10 atoms): 252 s on 8 vCPUs (AMD EPYC).", "a molecule's r²SCAN+rVV10 relaxation in VASP, and its single points in the other functionals, 2 runs (3 to 4 atoms): 344 to 457 s each on 16 vCPUs (AMD EPYC, Intel Xeon)."]}